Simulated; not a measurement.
{"formula": "Ca2Ru2As2N", "space_group": "C2/m", "property": "Mössbauer parameters", "of": {"nucleus": "99Ru"}, "method": {"name": "r²SCAN", "program": "dft", "known_error": "In our tests its isomer shifts missed 11 measured ones by 0.06 mm/s on average, of a range of 1.9."}, "notes": ["The parameters are for atoms at rest. Velocities are for the γ ray of 89.4 keV. The coupling is eQVzz, for the excited level's tabulated quadrupole moment Q of +231 mb (Stone, IAEA, INDC(NDS)-0833, 2021).", "The isomer shift is against Ru metal, from the density at the nucleus by a straight line that is fitted to the measured shifts of 11 sites. Four of those are complex ions, which we calculated in salts of our own choice. We haven't compared this nucleus's calculated couplings with measured ones."], "values": {"sites": {"Ru": {"isomer_shift_mm_per_s": -0.32, "quadrupole_coupling_mm_per_s": 0.22, "Vzz_1e21_V_per_m2": 2.85, "asymmetry": 0.47, "Vzz_axis": "at 41° to its shortest bond (to N)"}}}, "structure": {"cell": {"a": 11.348, "b": 3.902, "c": 6.882, "beta": 124.04}, "sites": [["Ca", "4i", 0.4409, 0, 0.7058], ["Ru", "4i", 0.1848, 0, 0.069], ["As", "4i", 0.1763, 0, 0.7064], ["N", "2a", 0, 0, 0]], "relaxed_in": "r²SCAN", "starting_structure": "a calculated one from the Alexandria database"}, "ground_state": {"method": "r²SCAN", "program": "dft", "energy_above_hull_meV_per_atom": 11, "magnetic_order": "none"}, "notes_on_the_results": {"notes": ["By Löwdin's projections, Ru's d orbitals hold 7.27 electrons, and dxy + dx²−y² − (dxz + dyz)/2 − dz² is +0.16, with z along the axis of Vzz. These counts move charge from anions to cations, so they compare only between sites with like neighbours, and to about 0.03 electron. A positive imbalance makes Vzz more positive, but uneven p orbitals, which aren't counted, often outweigh it."]}, "run_times": {"this_property": ["r²SCAN single point with electric field gradients, 2 runs (7 atoms): 14 s (1,536 k-points) and 27 s (3,600 k-points) on 16 vCPUs (AMD EPYC).", "r²SCAN single point (7 atoms, 720 k-points): 11 s on 16 vCPUs (AMD EPYC).", "Together these used 14 vCPU-minutes."]}}